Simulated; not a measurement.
{"formula": "Cs2Te5", "space_group": "Cmcm", "property": "lattice thermal conductivity", "of": {"temperature_K": 300}, "method": {"name": "the phonons' Boltzmann equation with three-phonon, four-phonon and isotope scattering, and wave-like tunnelling between branches, on forces from r²SCAN+rVV10", "program": "The DFT code, phono3py 4.13 and FourPhonon 1.3, with our own scripts for the force constants", "known_error": "In our test of r²SCAN near 300 K on 44 crystals that are bonded in three dimensions, it lay typically 13% above single crystals' measured values and 50% above polycrystals', and one in ten was off by a factor of 2."}, "notes": ["The conductivity is a mean over directions, for the perfect lattice as it is at 0 K, whether or not that survives to this temperature.", "The force constants were fitted to the forces in 100 randomly displaced supercells, with Born charges found by perturbation theory with r²SCAN.", "The strongest bonds set the cubic forces' share, which says little of a loosely held atom.", "The carriers' medians are weighted by the heat that each mode carries, and that of the free path needn't be the product of the other two. These medians follow whichever modes still carry the heat, so more scattering can raise them.", "Branches are counted from the lowest at each wavevector.", "The phonons' mesh has 490 wavevectors, and a listed mode's share of the heat is that of all its equivalent wavevectors together. The modes nearest Γ also stand for the longer waves that the mesh misses, so their shares, and those of the lowest frequencies, depend on the mesh.", "Tunnelling between branches is in the conductivity, and is left out of the shares of the heat and of the medians.", "An element's sites are numbered in the order in which the structure lists them.", "Wavevectors q are in the reciprocal axes of the conventional cell.", "The values leave out spin–orbit coupling.", "The remaining notes are on the crystal's structure and ground state.", "Without spin–orbit coupling, a narrow gap in r²SCAN+rVV10 of a compound of Sb, Te, Hg or Tl can be too wide as well as too narrow."], "values": {"conductivity_W_per_m_K": 0.64, "conductivity_by_axis_W_per_m_K": {"a": 0.59, "b": 0.46, "c": 0.88}, "isotopically_pure_conductivity_W_per_m_K": 0.65, "conductivity_in_100_nm_grains_W_per_m_K": 0.56, "conductivity_by_axis_within_one_100_nm_grain_W_per_m_K": {"a": 0.51, "b": 0.39, "c": 0.77}, "frequency_below_which_heat_is_carried_in_100_nm_grains_cm-1": {"50%": 27, "90%": 69}, "percent_of_heat_by_the_lowest_three_branches_in_100_nm_grains": 58, "lattice_thermal_diffusivity_mm2_per_s": 0.66, "isochoric_heat_capacity_MJ_per_m3_K": 0.98, "heat_carriers": {"median_free_path_nm": 9.7, "median_speed_km_per_s": 1.2, "median_lifetime_ps": 6.7, "percent_of_heat_capacity_that_carries_half_the_heat": 2.0}, "frequency_below_which_heat_is_carried_cm-1": {"50%": 24, "90%": 62}, "percent_of_heat_by_frequency_cm-1": {"0 to 10": 10, "10 to 20": 31, "20 to 30": 24, "30 to 40": 10, "40 to 50": 6, "50 to 60": 9, "60 to 70": 3, "70 to 80": 1, "80 to 90": 1, "90 to 100": 1, "over 100": 5}, "percent_of_heat_by_branch": {"1": 23, "2": 21, "3": 20, "4": 6, "5": 2, "6": 1, "7 to 42": 27}, "modes_that_carry_the_most_heat": [{"branch": 3, "at": "q = (0, 0, 1/7)", "equivalent_wavevectors": 2, "frequency_cm-1": 13, "speed_km_per_s": 2.6, "lifetime_ps": 41, "percent_of_heat": 2.6}, {"branch": 3, "at": "q = (1/7, 0, 0)", "equivalent_wavevectors": 2, "frequency_cm-1": 11, "speed_km_per_s": 2.2, "lifetime_ps": 42, "percent_of_heat": 2.1}, {"branch": 2, "at": "q = (1/7, 0, 1/7)", "equivalent_wavevectors": 4, "frequency_cm-1": 8, "speed_km_per_s": 1.1, "lifetime_ps": 96, "percent_of_heat": 1.8}, {"branch": 3, "at": "q = (1/7, 1/5, 1/7)", "equivalent_wavevectors": 8, "frequency_cm-1": 21, "speed_km_per_s": 2.5, "lifetime_ps": 9.4, "percent_of_heat": 1.8}, {"branch": 1, "at": "q = (1/7, 1/5, 1/7)", "equivalent_wavevectors": 8, "frequency_cm-1": 9, "speed_km_per_s": 1.0, "lifetime_ps": 50, "percent_of_heat": 1.7}, {"branch": 3, "at": "q = (0, 1/5, 1/7)", "equivalent_wavevectors": 4, "frequency_cm-1": 16, "speed_km_per_s": 2.1, "lifetime_ps": 18, "percent_of_heat": 1.4}, {"branch": 2, "at": "q = (1/7, 1/5, 1/7)", "equivalent_wavevectors": 8, "frequency_cm-1": 14, "speed_km_per_s": 1.8, "lifetime_ps": 13, "percent_of_heat": 1.3}, {"branch": 3, "at": "q = (0, 1/5, 0)", "equivalent_wavevectors": 2, "frequency_cm-1": 14, "speed_km_per_s": 2.4, "lifetime_ps": 18, "percent_of_heat": 1.2}], "heat_capacity_weighted_anharmonic_linewidth_percent_of_frequency": 4.0, "cubic_forces_at_classical_thermal_displacements_percent_of_harmonic": 25, "four_phonon_percent_of_heat_carrying_phonons_scattering": 11, "tunnelling_percent_of_conductivity": 19}, "structure": {"cell": {"a": 9.37, "b": 12.266, "c": 10.166}, "sites": [["Cs", "4c", 0, 0.0689, 0.25], ["Cs", "4c", 0, 0.711, 0.25], ["Te", "4c", 0, 0.3881, 0.25], ["Te", "16h", 0.2317, 0.3915, 0.0386]], "relaxed_in": "r²SCAN+rVV10", "starting_structure": "a calculated one from the Materials Project"}, "ground_state": {"method": "r²SCAN+rVV10", "program": "dft", "energy_above_hull_meV_per_atom": 0, "magnetic_order": "none"}, "notes_on_the_results": {"notes": ["The conductivity would be 11% higher without four-phonon scattering, and unchanged in the relaxation-time approximation.", "Our own correction for the longest sound waves, which phono3py's mesh samples poorly, gives 8% of the conductivity.", "The grains' walls are taken to scatter every phonon. The conductivity in grains includes 0.12 W/(m K) of tunnelling, which was calculated again with the walls' scattering added to the modes' widths. The values by axis within one grain include tunnelling.", "Tunnelling isn't calculated again for the mean values without four-phonon scattering and with one isotope of each element, but is held at 0.12 W/(m K).", "By the fitted force constants, the lowest optical mode at Γ is 27 cm⁻¹, moving the atoms mostly along b, with 98% of its kinetic energy on Te (97% on Te2); and the lowest mode of the waves that double the cell, at q = (0, 0, 1/2), is 17 cm⁻¹, moving the atoms mostly along b, with 76% of its kinetic energy on Te (65% on Te2 and 10% on Te1) and 24% on Cs (13% on Cs1 and 12% on Cs2). Under 40 cm⁻¹ the fit can be off by tens of cm⁻¹, and can hide a weak instability. A mode can be low because its atoms are heavy, so these shares needn't show which atom is held most loosely.", "A separate calculation of its harmonic spectrum, by frozen waves, found no imaginary mode at its own wavevectors."]}, "run_times": {"this_property": ["Drawing of randomly displaced supercells: 1 s on 4 vCPUs (AMD EPYC).", "r²SCAN+rVV10 single point, 104 runs: from 7 s (42 atoms, 4 k-points) to 51 s (70 atoms, 2×2×2 k-mesh) on 16 vCPUs, summing to 39 min.", "r²SCAN DFPT permittivity and Born charges with their ground state (14 atoms, 60 k-points, further k-points of its own for the field's response): 2.0 min on 16 vCPUs (AMD EPYC).", "phono3py and FourPhonon, phonon Boltzmann transport with three-phonon scattering and randomly sampled four-phonon processes, after a fit of force constants to given forces (14 atoms, 490 three-phonon q-points): 4.8 min on 16 vCPUs (AMD EPYC).", "Together these used 12 vCPU-hours."]}}